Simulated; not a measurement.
{"property": "migration barrier, by several methods", "host": "HfO2", "host_structure": "polar orthorhombic", "defect": "interstitial Ru", "charge": 2, "unpaired_electrons": 0, "definition": "The highest point of the lowest path that was found on which the guest can travel without end in at least one direction, counted from the defect's lowest form (a form is a relaxed local minimum), at a fixed charge and spin. As for diffusion in equilibrium, the path needn't pass through that form, though a guest that starts there has to get out of it first. The guest may take a host atom's site while that atom stays beside it (within 3.3 Å for the lowest form, unless the path has a lower one, and about 4.7 Å on the way, or 0.3 Å more in the larger cell). It leaves out the energy to form the defect, and any trapping at others. That path is r²SCAN's, for travel along [0 0 1]. A rough first look in r²SCAN tried the charges +4, +3, +2 and +1. This one was taken as the lowest of those over part of the gap. It needn't be the stable one at a given Fermi level.", "in_every_method": "The structures are r²SCAN's, in fixed supercells on the host's r²SCAN lattice, and the other methods' values are at those. A method shares the doubts of those that it builds on. There is no zero-point, thermal or spin–orbit term, and the two functionals have no added dispersion term. The values are for supercells with no spin polarisation, and a state with opposite moments on two parts of the defect can be lower. A charged cell has a uniform background, and no correction, which would nearly cancel in a barrier.", "check_against_measurements": "The only measured barriers of interstitials in oxides were of H, Li and He in TiO₂, SnO₂ and In₂O₃. The methods agreed far better with each other than with those. The search can miss a lower form or path, which no later method would mend, and a measured barrier can include trapping or be along a harder direction.", "methods": [{"method": "r²SCAN", "program": "dft", "how": "Plane-wave PAW DFT, on the host's r²SCAN lattice, with the supercell fixed and all atoms free. Forms were relaxed from many starts and joined by climbing-image elastic bands, in r²SCAN at 420 eV, in 96 sites with one mean-value k-point. The search then went on from its low forms and hops in 288 sites with the Γ point. In all it took 194 relaxations and 175 bands in r²SCAN. r²SCAN's barrier is from single points on the deciding structures, at 520 eV with one mean-value k-point. Those runs were made earlier, and aren't among the times below.", "known_error": "It missed 5 measured barriers in oxides by 0.42 eV on average (at worst 1.16 too low).", "barrier_eV": 3.6}, {"method": "HSE06", "program": "dft", "how": "r²SCAN's value, plus the change from r²SCAN to HSE06 in self-consistent single points, in 96 sites at 520 eV with one mean-value k-point.", "known_error": "It missed 5 measured barriers in oxides by 0.44 eV on average (at worst 1.17 too low).", "barrier_eV": 3.81}, {"method": "RPA+ on r²SCAN's orbitals", "program": "dft", "how": "r²SCAN's value, plus the change from r²SCAN to exact exchange with random-phase correlation and a local short-range correction, evaluated once on r²SCAN's orbitals. That is for the whole cell of 96 sites at 500 eV, without the cores' correlation, at the one k-point (½, ½, 0).", "known_error": "It missed 5 measured barriers in oxides by 0.47 eV on average (at worst 1.16 too low). Another k-point moved its change by up to 0.24 eV in a test with a small gap, and by 0.03 or less in four others.", "barrier_eV": 3.6, "each_run_with_its_scf": ["39.7 minutes on 60 vCPUs, with 39 GiB", "60.6 minutes on 60 vCPUs, with 39 GiB"]}, {"method": "RPA+ on HSE06's orbitals", "program": "dft", "how": "HSE06's value, plus the change from HSE06 to exact exchange with random-phase correlation and a local short-range correction, evaluated once on HSE06's orbitals. That is for the whole cell of 96 sites at 500 eV, without the cores' correlation, at the one k-point (½, ½, 0).", "known_error": "It missed 5 measured barriers in oxides by 0.47 eV on average (at worst 1.16 too low). Other k-points moved its change by up to 0.05 eV in five hops in Si and Ge.", "barrier_eV": 3.68, "each_run_with_its_scf": ["97.2 minutes on 60 vCPUs, with 62 GiB", "41.1 minutes on 60 vCPUs, with 60 GiB"]}, {"method": "CCSD(T) embedded in RPA+", "program": "dft", "how": "The value in RPA+ on HSE06's orbitals, plus the change when coupled cluster with singles, doubles and perturbative triples replaces it for 70 electrons on and around 1 Ru and 7 O, in the same cell and at the same k-point. It keeps about 8 to 11 virtual natural orbitals for each occupied one, with an MP2 correction for more. The rest of the crystal stays in RPA+.", "known_error": "It missed 5 measured barriers in oxides by 0.46 eV on average (at worst 1.13 too low). A larger region or more virtual orbitals moved it by up to 0.03 eV in five simple closed-shell hops.", "barrier_eV": 3.8, "each_run_with_its_scf_and_rpa": ["194.7 minutes on 60 vCPUs, with 79 GiB", "94.2 minutes on 60 vCPUs, with 78 GiB"]}], "warnings_in_those_runs": {"correlation_precision": "With these settings, the correlated method runs partly below double precision."}, "structures": {"about": "r²SCAN's places in the smaller cell, in Å, of the atoms near the change, at the minimum and then at the saddle, where like atoms are paired by nearness. The saddle needn't lie beside the minimum, so the arrows needn't show a single hop, and an atom's periodic image may be nearer to the guest than the place that is shown. A star marks CCSD(T)'s region.", "unit_cell_ang": [[5.246, 0.0, 0.0], [0.0, 5.03, 0.0], [0.0, 0.0, 5.059]], "supercell_ang": [[10.493, 0.0, 0.0], [5.246, 10.061, 0.0], [5.246, 0.0, 10.118]], "atoms": ["Ru* 0.00 0.00 0.00 → -0.39 0.07 1.07", "O* -1.16 1.39 0.90 → -1.34 1.74 0.68", "O* 1.39 -0.95 -1.11 → 1.06 -0.68 -0.69", "O* -0.04 -1.45 1.52 → 0.18 -1.72 1.80", "O* -0.42 1.29 -1.54 → -0.68 1.23 -1.57", "O* -1.27 -1.37 -0.88 → -1.36 -1.54 -0.93", "O* 1.43 1.29 0.90 → 1.35 1.28 1.02", "O* -2.77 -0.81 1.63 → -2.32 -0.73 1.48", "Hf 0.88 0.10 2.53 → 1.24 -0.01 2.74", "Hf -2.52 0.21 -0.15 → -2.41 0.26 -0.49", "O -0.55 1.24 3.51 → -0.50 1.17 3.41", "Hf 0.51 -2.64 -0.26 → 0.44 -2.57 -0.23", "Hf 0.43 2.74 -0.22 → 0.36 2.64 -0.25", "Hf 0.88 0.25 -2.86 → 0.77 0.29 -2.75", "O 2.11 1.54 -1.51 → 1.97 1.62 -1.48", "Hf 3.10 0.21 -0.22 → 2.99 0.24 -0.20", "O 2.57 -0.81 1.62 → 2.73 -0.82 1.66", "Hf -1.84 -2.48 2.28 → -1.79 -2.53 2.32"]}, "run_times": ["r²SCAN single point, in the DFT code, 2 runs (97 atoms): 16 s each on 16 vCPUs (AMD EPYC).", "HSE06 single point, in the DFT code, 2 runs (97 atoms): 123 to 170 s each on 16 vCPUs (AMD EPYC).", "RPA+ single point on r²SCAN's orbitals, in the DFT code, 2 runs (97 atoms): 2,381 to 3,639 s each on 60 vCPUs (AMD EPYC, Intel Xeon).", "RPA+ single point on HSE06's orbitals, in the DFT code, 2 runs (97 atoms): 2,468 to 5,832 s each on 60 vCPUs (AMD EPYC, Intel Xeon).", "CCSD(T) within RPA+ single point on HSE06's orbitals, in the DFT code, 2 runs (97 atoms): 5,655 to 11,684 s each on 60 vCPUs (AMD EPYC, Intel Xeon)."]}